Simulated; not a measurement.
{"formula": "BaCu2GeS4", "space_group": "P3_121", "property": "point defect", "of": {"defect": "Ge vacancy"}, "method": {"name": "HSE06 supercell at one k-point, with the atoms held where r²SCAN left them after a search in PBEsol, and corrected for its size", "program": "VASP 6.6.1, with our DFT code for the band gap and the permittivities, and pydefect 0.10.1 for the correction"}, "notes": ["Charges from +2 to −4 were calculated, in a supercell of 72 atoms whose images lie 10.8 Å apart. There, at one mean-value k-point, away from Γ, VASP relaxed 49 defect structures with PBEsol, and then, with r²SCAN, the best at each charge that the defect held. A relaxation stops, often at its first step in the second functional, once it is predicted to gain under 4 meV more in the first or 8 meV in the second, and that gain is counted. One that runs out of steps may have up to 50 meV left. The size correction (after Kumagai and Oba) uses a static permittivity of 10.3 to 10.4 by axis.", "The remaining notes are on the crystal's structure and ground state.", "A measured crystal that otherwise matches it is reported with a distortion to a lower symmetry, which the calculated one lacks.", "r²SCAN puts Cu's and Ag's filled d levels too high, so such a compound's gap is typically 0.6 to 1.1 eV too narrow, and can close."], "caution": "Some of these results are doubtful; see the notes after them.", "structure": {"cell": {"a": 6.229, "c": 15.446}, "sites": [["Ba", "3a", 0.4318, 0, "1/3"], ["Cu", "6c", 0.0684, 0.4218, 0.4221], ["Ge", "3b", 0.2886, 0, "5/6"], ["S", "6c", 0.0461, 0.5306, 0.0528], ["S", "6c", 0.0944, 0.7632, 0.498]], "relaxed_in": "r²SCAN", "starting_structure": "a measured one from the Crystallography Open Database"}, "values": {"host_band_gap_eV": 2.39, "stable_charges": [2, 1, 0, -2, -4], "further_charges_may_be_stable": true, "transition_levels": [{"charges": "+2/+1", "above_valence_band_eV": 0.14, "below_conduction_band_eV": 2.25}, {"charges": "+1/0", "above_valence_band_eV": 0.36, "below_conduction_band_eV": 2.02}, {"charges": "0/-2", "above_valence_band_eV": 1.5, "below_conduction_band_eV": 0.89}, {"charges": "-2/-4", "above_valence_band_eV": 2.3, "below_conduction_band_eV": 0.09}]}, "ground_state": {"method": "r²SCAN", "program": "our DFT code", "energy_above_hull_meV_per_atom": 0, "magnetic_order": "none"}, "notes_on_the_results": {"notes": ["VASP then ran HSE06 on seven of the defect's structures and on the perfect cell, with the atoms held. Those are the states that were stable in r²SCAN or might become so, and the hybrid hasn't tested any other charge. The valence-band top is the perfect cell's highest level, moved by r²SCAN's step from its k-point to the true top, and the gap of 2.4 eV is HSE06's by our DFT code.", "As the Fermi level rises through the gap, the defect's charge goes from +2 to +1, then 0, then −2, then −4. (+2/+1) lies 0.14 eV above the valence-band top and 2.25 eV below the conduction-band bottom. (+1/0) lies 0.36 eV above the valence-band top and 2.02 eV below the conduction-band bottom. (0/−2) lies 1.50 eV above the valence-band top and 0.89 eV below the conduction-band bottom. It takes more than one electron at once (negative U), and there the charge −1 lies 0.32 eV higher. (−2/−4) lies 2.30 eV above the valence-band top and 0.09 eV below the conduction-band bottom. It takes more than one electron at once (negative U), and there the charge −3 lies 0.12 eV higher.", "Counting from the valence-band top, the study from r²SCAN's energies, in the same gap, has (+1/0) at 0.71 eV; (0/−2) at 1.40 eV; (−2/−3) at 1.96 eV; (−3/−4) at 2.36 eV.", "At a charge of −4, its 4 nearest S (at first 2.24 Å away) move about 0.05 Å outwards. At a charge of −2, its 4 nearest S (at first 2.24 Å away) move by up to 0.1 Å outwards and 0.3 Å inwards, and two S have formed a bond of 2.13 Å. At a charge of 0, its 4 nearest S (at first 2.24 Å away) move about 0.3 Å inwards, and 4 atoms have between them formed 2 S–S bonds of 2.12 Å. At a charge of +1, with one unpaired electron and 84% of the atoms' spin on four S and four Cu, its 4 nearest S (at first 2.24 Å away) move about 0.3 Å inwards, and 4 atoms have between them formed 2 S–S bonds of 2.08 Å. At a charge of +2, one S atom nearby moves 2.2 Å, into the empty site, and then has 3 S at 2.10 to 2.29 Å.", "At a charge of −2 or above, the vacancy's holes can bond the anions around it in many ways. So further starting structures brought those anions together, or moved one towards the empty site. The most promising new structures, if any, were also relaxed in r²SCAN, and count where it finds them clearly lower. A still lower one isn't ruled out. That near the valence-band top, and at so high a charge, (+2/+1) may not lie in the gap at all, given the error of the correction for the cell's size. That near the conduction-band bottom, and at so high a charge, (−2/−4) may not lie in the gap at all, given the error of the correction for the cell's size.", "At a charge of +2 it has in effect become S on Ge's site beside a vacancy of S. No barrier to that change was calculated, so a plain vacancy may persist, with other levels. Only the nearest neighbours are listed, so longer bonds may be left out.", "The study in r²SCAN has these doubts, which the hybrid hasn't tested. With the Fermi level at the conduction-band bottom, Cu on Ge's site and a distant vacancy of Cu together cost 2.7 eV less, so there this vacancy may turn into such a pair.", "The charge +1 is stable by only 0.11 eV, which is within this method's error, so it may not be stable at all.", "The remaining notes are on the crystal's structure and ground state.", "The crystal's relaxation began in space group P3_1 with 24 atoms in the primitive cell, and ended within 0.03 Å of the higher symmetry of space group P3_121."], "on_the_method": {"known_error": "This sort of defect wasn't checked systematically, but donors' levels deeper than 0.1 eV were 0.3 eV from measured ones on average, and anion vacancies' 0.5 eV."}}, "run_times": {"this_property": ["Our DFT code, r²SCAN single point (24 atoms, 36 k-points): 27 s on 4 vCPUs (Intel Xeon Platinum 8259CL).", "Our DFT code, HSE06 single point with band energies (24 atoms, 36 k-points, bands at 1 k-point): 4.3 min on 16 vCPUs (AMD EPYC).", "Our DFT code, r²SCAN single point with band energies (24 atoms, 50 k-points, bands at 4 k-points): 38 s on 4 vCPUs (Intel Xeon Platinum 8488C).", "Our DFT code, r²SCAN DFPT Γ-point phonons, permittivity and Born charges with their ground state (24 atoms, 50 k-points, further k-points of its own for the field's response): 4.0 min on 16 vCPUs (AMD EPYC).", "pydefect, finite-size charge corrections, 59 runs: 2 to 5 s each on 4 vCPUs, summing to 2.4 min.", "Its runs, timed or not, include those on the perfect crystal, and the semilocal search for the defect's structures."]}}